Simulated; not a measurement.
{"formula": "Ba4Te3", "space_group": "R-3m", "property": "band gap", "method": {"name": "HSE06, without phonons or spin–orbit coupling", "program": "dft", "known_error": "In our tests HSE06 closed several narrow gaps, of up to 0.3 eV, and an optical one of 0.75 eV. A zero can also be false where the real crystal has a lower symmetry."}, "notes": ["The calculation keeps the crystal's symmetry, so it could miss a gap that needs orbitals or charges to order, or atoms to pair."], "structure": {"cell": {"a": 4.901, "c": 48.668}, "sites": [["Ba", "6c", 0, 0, 0.1253], ["Ba", "6c", 0, 0, 0.3748], ["Te", "3a", 0, 0, 0], ["Te", "6c", 0, 0, 0.2489]], "relaxed_in": "r²SCAN+rVV10", "starting_structure": "a calculated one from the Alexandria database"}, "values": {"band_gap_eV": 0.0, "band_gap_with_spin_orbit_eV": null}, "ground_state": {"method": "r²SCAN+rVV10", "program": "dft", "energy_above_hull_meV_per_atom": 53, "band_gap_eV": 0.0, "band_gap_with_spin_orbit_eV": 0.0, "magnetic_order": "none"}, "notes_on_the_results": {"notes": ["HSE06 with spin–orbit coupling wasn't run, since so plain a metal would have no gap with it either.", "The remaining notes are on the crystal's structure and ground state.", "Another structure of this formula, one from Alexandria in space group R-3m, which starts out like the crystal and relaxes to a lower minimum, lies 6 meV per atom below the crystal."]}, "run_times": {"this_property": ["HSE06 single point with band energies (7 atoms, 64 k-points, bands at 3 k-points): 30 s on 16 vCPUs (AMD EPYC)."]}}